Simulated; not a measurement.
{"formula": "ZrCoIrAl", "space_group": "F-43m", "property": "magnetic ground state among collinear orders", "method": {"name": "r²SCAN", "program": "dft", "known_error": "On metals of V to Ni other than oxides and halides in our tests, it told rightly whether a magnet has a net moment or is an antiferromagnet in 82 of 96, made strong magnets' net moments 14% too large on average, and gave moments to 13 of 22 that have no magnetic order. Its competing phases and elements may have used any of our builds. Put on one zero, their energies agreed within 0.13 meV per atom in nine of ten, but about one magnetic run in fifty ended in another state."}, "notes": ["The moments are spins alone, and a site's is that within a sphere whose radius is about 0.4 of its atom's shortest bond.", "The values with spin–orbit coupling rest on a further run, with no atom moved and the spins started along c. All the others leave it out.", "Plain r²SCAN's moments in the antiferromagnetic metals that we tested were about right where the measured ones are large, but 1 to 2 μB too high where those are about 2 μB or less. Plain r²SCAN also gives moments, small or large, to many metals that have no magnetic order."], "caution": "Some of these results are doubtful; see the notes after them.", "structure": {"cell": {"a": 6.231}, "sites": [["Zr", "4a", 0, 0, 0], ["Co", "4c", 0.25, 0.25, 0.25], ["Ir", "4d", 0.75, 0.75, 0.75], ["Al", "4b", 0.5, 0.5, 0.5]], "relaxed_in": "r²SCAN", "starting_structure": "a calculated one from the Open Quantum Materials Database"}, "values": {"magnetic_order": "antiferromagnetic", "kind_of_order_is_decided_in_this_method": true, "net_moment_μB_per_formula_unit": 0.0, "site_moments_μB": {"Co": [1.48, -1.48], "Ir": [0.08, -0.08]}, "with_spin_orbit": {"sizes_of_spin_moments_μB": {"Co": 1.48}}, "without_it_on_the_same_k_points": {"sizes_of_spin_moments_μB": {"Co": 1.48}}, "list_of_orders": [{"order": "the ground state's order (spins opposed in 2/3 of the Co–Co pairs at 4.40 Å and none at 6.23 Å)", "energy_meV_per_magnetic_atom": -31}, {"order": "parallel spins", "energy_meV_per_magnetic_atom": 0}, {"order": "spins opposed in 2/3 of the Co–Co pairs at 4.40 Å and 1/3 at 6.23 Å", "energy_meV_per_magnetic_atom": 42}, {"order": "spins opposed in half of the Co–Co pairs at 4.40 Å and all at 6.23 Å", "energy_meV_per_magnetic_atom": 241}]}, "ground_state": {"method": "r²SCAN", "program": "dft", "energy_above_hull_meV_per_atom": 0}, "notes_on_the_results": {"notes": ["By their coarse meshes of k-points, the list's energies can be several meV off.", "Spins are opposed in 2/3 of the Co–Co pairs at 4.41 Å and in none at 6.23 Å. The spins form alternating (100) layers, 3.1 Å apart.", "This is the lowest state found from five collinear starts. The list's distances and energies, per Co, are from rougher runs with fewer k-points, on the structure relaxed from parallel spins. With the two compared states relaxed and with the full k-points, this state lies 31 meV per Co below parallel spins. The list leaves out the state without moments, which lies at +459."]}}